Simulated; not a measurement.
{"formula": "TmVO4", "space_group": "I4_1/a", "property": "band gap under pressure", "method": {"name": "r²SCAN, from cells of slightly less and more volume with the shape and atoms relaxed, at 0 K", "program": "our DFT code", "known_error": "In our tests of r²SCAN on nine mostly stiff crystals without moments, the gap's dE/d ln V was on average 1.0 eV from the measured one and its dE/dP 7 meV per GPa, though a soft crystal's error per GPa can be many times that; none of those tests used our PAW files with 4f in the core."}, "notes": ["With 4f held in the core, the band edges are those of the other electrons, and the real crystal may have a 4f level between them.", "The remaining notes are on the crystal's structure and ground state.", "Tm is calculated as trivalent, with its 4f electrons held in the core, so their moment and levels are left out. Its PAW file is pslibrary's, regenerated with an added f projector that was set by agreement with VASP.", "Tm's empty 4f level may really lie below the conduction band, and narrow the gap.", "The gap in r²SCAN is usually too narrow, unless a real 4f level lies inside it."], "caution": "Some of these results are doubtful; see the notes after them.", "values": {"gap_slope_with_pressure_meV_per_GPa": 4.0, "gap_slope_with_log_volume_eV": -0.67, "least_direct_gap_slope_with_log_volume_eV": -0.67, "hydrostatic_bulk_modulus_GPa": 167}, "structure": {"origin_choice": 2, "cell": {"a": 4.972, "c": 10.996}, "sites": [["Tm", "4a", 0, 0.25, 0.125], ["V", "4b", 0, 0.25, 0.625], ["O", "16f", 0.1494, 0.006, 0.2938]], "relaxed_in": "r²SCAN", "starting_structure": "a calculated one from the Open Quantum Materials Database"}, "ground_state": {"method": "r²SCAN", "program": "our DFT code", "energy_above_hull_meV_per_atom": 22, "band_gap_eV": 3.01, "magnetic_order_without_4f_moments": "none"}, "notes_on_the_results": {"notes": ["With 2% less and more volume (steps of 0.02 in ln V), and the shape and atoms relaxed, the pressure changes by +3.50 and −3.19 GPa, which is a bulk modulus of 167 GPa. Each 1% of volume changes a by 0.29% and c by 0.43%.", "The r²SCAN gap changes by +14 meV when squeezed and by −12 meV when stretched, so dE/d ln V is −0.67 eV and dE/dP is 4.0 meV per GPa.", "The gap stays direct, so the least direct gap has nearly the same slope.", "A slope of under 1 eV in the volume is within the method's error, so even its sign is unsure.", "The remaining notes are on the crystal's structure and ground state.", "The crystal lies 22 meV per atom above another structure of this formula, one from the Materials Project in space group I4_1/amd."]}, "run_times": {"this_property": ["Our DFT code, r²SCAN relaxation in a fixed cell, 5 runs (12 atoms, 288 k-points): from 5 s (1 step) to 12 s (4 steps) on 16 vCPUs (AMD EPYC), summing to 42 s.", "Our DFT code, r²SCAN single point with band energies, 3 runs (12 atoms, 75 k-points): from 7 s (bands at 34 k-points) to 7 s (bands at 24 k-points) on 4 vCPUs (AMD EPYC), summing to 21 s.", "Together these used 13 vCPU-minutes."]}}